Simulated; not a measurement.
{"formula": "Ag5Au5Sn2", "space_group": "C2/m", "property": "Mössbauer parameters", "of": {"nucleus": "197Au"}, "method": {"name": "r²SCAN", "program": "dft", "known_error": "Those of linear gold(I) were 11 to 38% too small, and those of square-planar gold(III) up to 1.9 mm/s off, most of all where the measured one is near zero."}, "notes": ["Spin–orbit coupling is left out, which can move the gradients at and beside Au and Sn. In our tests it moved some heavy elements' by next to nothing, and Bi's in Bi₂Se₃ by over half."], "caution": "Some of these results are doubtful; see the notes after them.", "structure": {"cell": {"a": 12.888, "b": 4.119, "c": 9.392, "beta": 117.86}, "sites": [["Ag", "2a", 0, 0, 0], ["Ag", "4i", 0.172, 0, 0.5051], ["Ag", "4i", 0.2443, 0, 0.2549], ["Au", "2d", 0, 0.5, 0.5], ["Au", "4i", 0.333, 0, 0.9882], ["Au", "4i", 0.4183, 0, 0.7452], ["Sn", "4i", 0.0866, 0, 0.7583]], "relaxed_in": "r²SCAN", "starting_structure": "a calculated one from the Alexandria database"}, "values": {"sites": {"Au1": {"isomer_shift_mm_per_s": null, "quadrupole_splitting_mm_per_s": -1.1, "Vzz_1e21_V_per_m2": -10.2, "asymmetry": 0.32, "Vzz_axis": "at 24° to its shortest bond (to Au)"}, "Au2": {"isomer_shift_mm_per_s": null, "quadrupole_splitting_mm_per_s": -0.35, "Vzz_1e21_V_per_m2": -3.22, "asymmetry": 0.28, "Vzz_axis": "along a"}, "Au3": {"isomer_shift_mm_per_s": null, "quadrupole_splitting_mm_per_s": 0.68, "Vzz_1e21_V_per_m2": 6.23, "asymmetry": 0.46, "Vzz_axis": "along b"}}}, "ground_state": {"method": "r²SCAN", "program": "dft", "energy_above_hull_meV_per_atom": 52, "magnetic_order": "none"}, "notes_on_the_results": {"notes": ["The parameters are for atoms at rest. Velocities are for the γ ray of 77.3 keV. The splitting has the sign of eQVzz, for the ground level's tabulated quadrupole moment Q of +547 mb (Stone, IAEA, INDC(NDS)-0833, 2021). A site's number counts its element's sites in the structure's order.", "At Au1 the isomer shift comes out as +1.37 mm/s.", "At Au2 the isomer shift comes out as +1.08 mm/s.", "At Au3 the isomer shift comes out as +0.71 mm/s.", "At Au3, a coarser mesh of k-points changes the quadrupole splitting by 0.03 mm/s.", "By Löwdin's projections in the DFT code, Au1's d orbitals hold 9.73 electrons, and dxy + dx²−y² − (dxz + dyz)/2 − dz² is −0.04, with z along the axis of Vzz; Au2's d orbitals hold 9.74 electrons, and dxy + dx²−y² − (dxz + dyz)/2 − dz² is −0.02, with z along the axis of Vzz; Au3's d orbitals hold 9.76 electrons, and dxy + dx²−y² − (dxz + dyz)/2 − dz² is +0.01, with z along the axis of Vzz. These counts move charge from anions to cations, so they compare only between sites with like neighbours, and to about 0.03 electron. A positive imbalance makes Vzz more positive, but uneven p orbitals, which aren't counted, often outweigh it.", "The isomer shift is against a source in Pt, from the density at the nucleus by a straight line that is fitted to the measured shifts of 12 sites. It misses those by nearly a fifth of their range, so the shift isn't given as a value."]}, "run_times": {"this_property": ["r²SCAN single point with electric field gradients (12 atoms, 882 k-points): 71 s on 16 vCPUs (Intel Xeon).", "r²SCAN single point with electric field gradients on a coarser k-mesh as a check (12 atoms, 432 k-points): 39 s on 4 vCPUs (Intel Xeon).", "r²SCAN single point (12 atoms, 432 k-points): 41 s on 16 vCPUs (Intel Xeon).", "Together these used 32 vCPU-minutes."]}}